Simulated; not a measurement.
{"formula": "Tl4Ru2OCl10", "space_group": "I4/mmm", "property": "electric field gradients and quadrupole couplings", "method": {"name": "r²SCAN+rVV10", "program": "dft", "known_error": "In our tests on 74 crystals, none a known magnet or with a U, 83 quadrupole couplings lay typically 10% from the measured ones, but small ones can be far off, and in four salts with nearly degenerate d orbitals Fe's Mössbauer splittings were mostly 1.6 to 3 times too large."}, "notes": ["The gradients are for atoms at rest. Vzz is the tensor's principal value of largest size. A coupling is the size of eQVzz/h, for the isotope's tabulated quadrupole moment Q (Stone, IAEA, INDC(NDS)-0833, 2021). A site's number counts its element's sites in the structure's order.", "Spin–orbit coupling is left out, which can move the gradients at and beside Tl. In our tests it moved some heavy elements' by next to nothing, and Bi's in Bi₂Se₃ by over half.", "We haven't compared a gradient at Tl1 and Tl2 with measurement, so the known error doesn't cover it.", "The gradients are those of the magnetic state, whose order, uneven filling of the orbitals or slight distortion can give a site a gradient or an asymmetry that the structure's symmetry forbids. Where it makes a site's atoms differ, the largest is given. An NQR line leaves out the hyperfine field of that order, which would split it.", "The remaining notes are on the crystal's structure and ground state.", "Without a U, the gap in r²SCAN+rVV10 of a compound with moments on an open d shell can be several times too narrow.", "The magnetic orders were compared without spin–orbit coupling, which is strong on Ru, and can change which is lowest.", "r²SCAN+rVV10 can choose the wrong magnetic order, or give one to a crystal that really has none."], "caution": "The crystal's structure or ground state is in some doubt; see the notes after the results.", "structure": {"cell": {"a": 7.131, "c": 16.919}, "sites": [["Tl", "4c", 0, 0.5, 0], ["Tl", "4d", 0, 0.5, 0.25], ["Ru", "4e", 0, 0, 0.1081], ["O", "2a", 0, 0, 0], ["Cl", "4e", 0, 0, 0.2451], ["Cl", "16m", 0.2351, 0.2351, 0.1156]], "relaxed_in": "r²SCAN+rVV10", "starting_structure": "a guess, made by putting other elements into another crystal's structure, and relaxing or resizing it with learned potentials"}, "values": {"sites": {"Tl1": {"Vzz_1e21_V_per_m2": -3.07, "asymmetry": 0.68}, "Tl2": {"Vzz_1e21_V_per_m2": -1.55, "asymmetry": 0.02}, "Ru": {"Vzz_1e21_V_per_m2": 9.32, "asymmetry": 0.0, "isotope": "101Ru", "quadrupole_coupling_size_MHz": 104, "highest_NQR_line_MHz": 31.1}, "O": {"Vzz_1e21_V_per_m2": 2.62, "asymmetry": 0.02, "isotope": "17O", "quadrupole_coupling_size_MHz": 1.62, "highest_NQR_line_MHz": 0.486}, "Cl1": {"Vzz_1e21_V_per_m2": 14.6, "asymmetry": 0.0, "Vzz_axis": "along c (towards a neighbouring Ru)", "isotope": "35Cl", "quadrupole_coupling_size_MHz": 28.8, "highest_NQR_line_MHz": 14.4}, "Cl2": {"Vzz_1e21_V_per_m2": 16.6, "asymmetry": 0.03, "Vzz_axis": "at right angles to c (towards a neighbouring Ru)", "isotope": "35Cl", "quadrupole_coupling_size_MHz": 32.7, "highest_NQR_line_MHz": 16.4}}}, "ground_state": {"method": "r²SCAN+rVV10", "program": "dft", "energy_above_hull_meV_per_atom": 0, "magnetic_order": "antiferromagnetic"}, "notes_on_the_results": {"notes": ["By Löwdin's projections, Cl1's p orbital along the axis of Vzz holds 1.63 electrons, and the two across it 1.86 each on average; Cl2's p orbital along the axis of Vzz holds 1.62 electrons, and the two across it 1.86 each on average. These counts move charge from anions to cations, so they compare only between sites with like neighbours, and to about 0.03 electron. In our tests such counts followed large changes of a gradient, but not always those of about 10%.", "The remaining notes are on the crystal's structure and ground state.", "The ground state's band edges weren't searched for again with spin–orbit coupling, so its gap with that may be too wide."]}, "run_times": {"this_property": ["r²SCAN+rVV10 single point with electric field gradients (34 atoms, 48 k-points, spin-polarised): 2.3 min on 16 vCPUs (Intel Xeon).", "r²SCAN+rVV10 single point (34 atoms, 48 k-points, spin-polarised): 2.5 min on 16 vCPUs (Intel Xeon).", "Together these used 77 vCPU-minutes."]}}